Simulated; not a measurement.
{"step": "CH3C* → CH2C* + H*", "face": "RhAl(110)", "about": "Part of a network of reactions for the thermal atomic layer deposition of RhAl on itself. The slab was cut from the crystal at rev-vdW-DF2's lattice (a = 2.990 Å), and is 6.4 Å thick, with its lowest 50% of atoms held and Al and Rh outermost. In rev-vdW-DF2 it had the lowest surface energy of 8 endings of 5 low-index faces that aren't polar, each in its smallest cell, at chemical potentials midway between those of the film's equilibria with its two neighbouring solids. In rev-vdW-DF2's tests of this slab with Cl, CO and an adatom, a finer k-mesh than the energies' moved an energy of adsorption by up to 0.04 eV (2.3%), a wider cell (where the site was the same) by 0.009 eV (0.5%), and more held layers by 0.06 eV (3.7%), where the percentages are of those energies' mean size.", "method": "Plane-wave PAW DFT in our DFT code. rev-vdW-DF2 made the structures and vibrations, from starts that learned potentials proposed, and r²SCAN+rVV10, optB88-vdW and RPBE are single points on those structures. optB88-vdW is close kin to rev-vdW-DF2, so their agreement shows little, and RPBE has no dispersion, so it binds large fragments too weakly. A star marks what is adsorbed. Each fragment is alone in its cell on a clean face, where a film that grows is crowded and rough. Energies are electronic, with no zero-point energy unless they say so. The slab is Al32Rh32, with its lowest 32 atoms held, in a cell of 1.01 nm² by 22.5 Å, with a dipole correction. Its k-mesh is 2×2 shifted for structures and 3×3 for energies, which are extrapolated from a Gaussian smearing of 0.2 eV. Each energy had a search for lower electronic states. rev-vdW-DF2's also tested for a magnet, and the other methods have spin only where it found one. Wavenumbers are with the slab held still, so by the reduced mass the stretch of a bond to one of its atoms is too low, by up to about half where that atom is much the lighter. Reactants and products are each at their lowest found, and apart, from runs that aren't among those timed here. Atoms count as bonded within 1.22 times the sum of their covalent radii plus 0.1 Å, and hollows of different stacking aren't told apart.", "search": "The learned potential PET-MAD began 18 scans and 40 guesses with the bonds half made, and refined the lowest, which it also tried at 24 other places. Another learned potential climbed from 32 copies of the lowest tops. DFT tried 2 of the lowest paths, and a lower one may exist. Moves between sites and conformers are taken to be faster than the step. One calculator jumped between all these structures, which is the likely cause of any warning on its trajectory's energy.", "known_errors": ["Against 15 barriers of small molecules on Ru, Rh, Ir and NiAl, derived from measurements (three are those of functionals that match molecular beams, one of them RPBE), the mean absolute error was 0.41 eV (46% of the mean size) in rev-vdW-DF2, 0.50 (55%) in r²SCAN+rVV10, 0.35 (39%) in optB88-vdW and 0.16 (18%) in RPBE. On average rev-vdW-DF2 put the 7 from the gas 0.56 eV (77%) too low, the 5 splittings on the surface 0.29 eV (31%) too low and the 3 recombinations 0.28 eV (22%) too high. In rev-vdW-DF2, 29 differences between them of over 0.2 eV (0.87 on average) were 58% off, and 86% had the right sign. So rev-vdW-DF2 missed our pass mark (0.2 eV and 25%, with differences under 50% off and 85% right in sign). RPBE met it. Trends between faces are barely tested. No measured case had a halogen, a precursor or a large ligand, or was on Mo or a silicide.", "A random 162 steps were searched again on PET-MAD alone, about three times as hard and from another seed. In rev-vdW-DF2 its top was over 0.1 eV lower (about 14% of a typical barrier) in 24, and that much higher in 11. Only 10 of the lower ones were converged saddles that lead to the products, and those were at most 0.5 eV lower.", "As a test of the program alone, VASP made r²SCAN+rVV10 single points on the same structures for 1099 steps of smaller fragments without spin. Its barriers differed from our DFT code's by a mean 0.004 eV (0.6% of their mean size), and by at most 0.03."], "outcome": "The top is a saddle that was converged on DFT's forces, with a negative curvature along its mode. DFT relaxations from its two sides gave the structures before and after it. Those could stop at 0.05 eV/Å, so either may be a shelf and no true minimum.", "top_above_the_reactants_eV": {"rev-vdW-DF2": 0.63, "r²SCAN+rVV10": 0.61, "optB88-vdW": 0.64, "RPBE": 0.87, "range": "0.26 eV, 38% of their mean size (0.03 eV without RPBE)"}, "reaction_energy_eV": {"rev-vdW-DF2": -0.04, "r²SCAN+rVV10": -0.06, "optB88-vdW": -0.03, "RPBE": 0.21, "range": "0.27 eV, of values near zero (0.03 eV without RPBE)", "signs": "differ, but only by RPBE's"}, "rates": {"about": "By transition-state theory, at kT/h over the highest in free energy of the top and the two sides, with no tunnelling, diffusion or count of equivalent paths. Where two fragments meet, a constant is per site, and is to be multiplied by both coverages. The adsorbate's atoms vibrate harmonically on a rigid slab, with imaginary modes and those under 50 cm⁻¹ raised to that, which understates the entropy of what is loosely bound.", "°C": [200, 300, 400], "forward": {"rev-vdW-DF2_zero_point_change_to_the_top_eV": -0.11, "rev-vdW-DF2_prefactor_over_the_top_at_300_°C_per_s": "4.5e+11", "log10_rate_constant_per_s": {"rev-vdW-DF2": [6.2, 7.1, 7.8], "r²SCAN+rVV10": [6.3, 7.3, 7.9], "optB88-vdW": [6.1, 7.1, 7.8], "RPBE": [3.6, 5.0, 6.0], "range": [2.7, 2.3, 1.9], "range_without_RPBE": [0.2, 0.2, 0.1]}}, "backward": {"rev-vdW-DF2_zero_point_change_to_the_top_eV": 0.01, "rev-vdW-DF2_prefactor_over_the_top_at_300_°C_per_s": "7.8e+12", "log10_rate_constant_per_s": {"rev-vdW-DF2": [5.7, 6.9, 7.8], "r²SCAN+rVV10": [5.5, 6.9, 7.8], "optB88-vdW": [5.6, 6.9, 7.8], "RPBE": [5.7, 7.0, 7.9], "range": [0.2, 0.1, 0.1], "range_without_RPBE": [0.2, 0.0, 0.0]}}}, "in_rev-vdW-DF2": {"apart": {"CH3C*": "C to 2 Rh", "CH2C*": "C to 1 Al and 2 Rh; C to 1 Rh", "H*": "H to 1 Al and 2 Rh"}, "along_the_path": {"before": {"eV_against_the_top_on_the_structures_mesh": -0.59, "parting_C2–H5_Å": 1.11, "bonded": "C to 1 Al and 2 Rh"}, "top": {"eV_against_the_top_on_the_structures_mesh": 0.0, "parting_C2–H5_Å": 1.67, "bonded": "C to 1 Al and 2 Rh; C to 1 Rh; H to 1 Rh"}, "after": {"eV_against_the_top_on_the_structures_mesh": -0.46, "parting_C2–H5_Å": 2.8, "bonded": "C to 1 Al and 2 Rh; C to 1 Rh; H to 1 Al and 2 Rh"}}, "at_the_top": {"bonds_to_the_slab_Å": {"C1–Al(s)": [1.94], "C1–Rh(s)": [2.05, 2.19], "C2–Rh(s)": [2.36], "H5–Rh(s)": [1.65]}, "own_bonds_Å": {"C1–C2": 1.41, "C2–H3": 1.1, "C2–H4": 1.1}, "bader_charge_e": -0.89, "bader_charges_e": {"C1": -0.86, "C2": -0.07, "H3": 0.05, "H4": 0.05, "H5": -0.07}, "work_function_eV": {"clean": 5.05, "with_it": 4.66}, "d_band_centre_of_the_bonded_atoms_when_clean_eV": -1.61, "largest_move_of_a_slab_atom_Å": 0.27, "wavenumbers_cm-1": "718i 188 235 359 383 439 488 819 1012 1031 1255 1430 1757 2957 3032", "structure_Å": "C1 0.00 0.00 1.21; C2 0.03 -1.00 2.20; H3 -0.86 -1.19 2.81; H4 0.98 -1.24 2.72; H5 0.06 -2.50 1.47; Al(s) -1.36 0.84 0.11; Rh(s) 1.47 0.56 -0.10; Rh(s) -0.23 -1.81 0.00"}}, "run_times": ["a search for a fragment's poses with the learned potential PET-MAD (69 atoms): 88 s on 16 vCPUs (AMD EPYC).", "a search for a step's saddles with the learned potential PET-MAD (69 atoms): 355 s on 16 vCPUs (AMD EPYC).", "rev-vdW-DF2 search for a saddle and its ends in our DFT code, with the learned potential PET-MAD choosing the steps (69 atoms): 466 s on 16 vCPUs (AMD EPYC).", "rev-vdW-DF2 relaxation of a slab in our DFT code (64 atoms): 21 s on 16 vCPUs (AMD EPYC).", "rev-vdW-DF2 single point on a slab in our DFT code, with a search for lower electronic states, 3 runs (64 to 69 atoms): 12 to 147 s each on 16 vCPUs (AMD EPYC).", "r²SCAN+rVV10 single point on a slab in our DFT code, with a search for lower electronic states, 2 runs (64 to 69 atoms): 55 to 73 s each on 16 vCPUs (AMD EPYC).", "optB88-vdW single point on a slab in our DFT code, with a search for lower electronic states, 2 runs (64 to 69 atoms): 19 to 28 s each on 16 vCPUs (AMD EPYC).", "RPBE single point on a slab in our DFT code, with a search for lower electronic states, 2 runs (64 to 69 atoms): 16 to 88 s each on 16 vCPUs (AMD EPYC, Intel Xeon).", "searches for saddles and their ends with a learned potential, and not DFT (69 atoms): 24 s on one shared H100.", "rev-vdW-DF2 force constants of an adsorbate by finite differences in our DFT code (69 atoms): 665 s on 16 vCPUs (Intel Xeon)."]}